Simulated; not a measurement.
{"formula": "CaCo(AsO4)(OH)", "space_group": "P2_12_12_1", "property": "magnetic ground state among collinear orders", "method": {"name": "r²SCAN+U (U = 2.3 eV on Co)", "program": "dft", "known_error": "On oxides and halides with a U in our tests, it told rightly whether a magnet has a net moment or is an antiferromagnet in 158 of 184, missed measured ordered moments by 0.3 μB on average, and gave an order to 10 of 11 that really have none. Its competing phases and elements may have used any of our builds. Put on one zero, their energies agreed within 0.13 meV per atom in nine of ten, but about one magnetic run in fifty ended in another state."}, "notes": ["The moments are spins alone, and a site's is that within a sphere whose radius is about 0.4 of its atom's shortest bond.", "A label such as O1 counts that element's sites, in the structure's order.", "In our tests on oxides, the gap in r²SCAN with a U missed measured ones by 0.5 eV on average, and was about as often too wide as too narrow."], "caution": "Some of these results are doubtful; see the notes after them.", "values": {"magnetic_order": "antiferromagnetic", "kind_of_order_is_decided_in_this_method": true, "net_moment_μB_per_formula_unit": 0.0, "site_moments_μB": {"Co": [2.56, -2.56], "O1": [0.04, -0.04], "O2": [0.04, -0.04]}, "list_of_orders": [{"order": "the ground state's order (spins opposed in none of the Co–Co pairs at 2.97 Å, all at 5.77 Å and half at 5.93 Å)", "energy_meV_per_magnetic_atom": -4.2}, {"order": "spins opposed in half of the Co–Co pairs at 2.97 Å, half at 5.77 Å and 3/4 at 5.93 Å", "energy_meV_per_magnetic_atom": -3.2}, {"order": "spins opposed in all of the Co–Co pairs at 2.97 Å, none at 5.77 Å and none at 5.93 Å", "energy_meV_per_magnetic_atom": -2.4}, {"order": "spins opposed in none of the Co–Co pairs at 2.97 Å, half at 5.77 Å and 1/4 at 5.93 Å", "energy_meV_per_magnetic_atom": -2.1}, {"order": "parallel spins", "energy_meV_per_magnetic_atom": 0}]}, "structure": {"cell": {"a": 5.929, "b": 7.502, "c": 8.976}, "sites": [["Ca", "4a", 0.0235, 0.1299, 0.3296], ["Co", "4a", 0.2445, 0.2586, 0.9938], ["H", "4a", 0.0179, 0.9879, 0.0235], ["As", "4a", 0.0175, 0.6209, 0.821], ["O", "4a", 0.0057, 0.1024, 0.0746], ["O", "4a", 0.0105, 0.9457, 0.5584], ["O", "4a", 0.0921, 0.7894, 0.9362], ["O", "4a", 0.2316, 0.149, 0.7697], ["O", "4a", 0.2423, 0.6019, 0.7049]], "relaxed_in": "r²SCAN+U (U = 2.3 eV on Co)", "starting_structure": "a measured one from the Crystallography Open Database"}, "ground_state": {"method": "r²SCAN+U", "program": "dft", "energy_above_hull_meV_per_atom": 0}, "notes_on_the_results": {"notes": ["By their coarse meshes of k-points, the list's energies can be several meV off.", "Spins are parallel out to 2.97 Å, and opposed in all of the Co–Co pairs at 5.77 Å and in half at 5.93 Å. The spins form alternating (001) layers, 4.5 Å apart.", "This is the lowest state found from 15 collinear starts. The list's distances and energies, per Co, are from rougher runs with fewer k-points, on the structure relaxed from parallel spins. With the full k-points, and relaxed only where that promised a gain, this state lies 4.2 meV per Co below parallel spins. Relaxing this order promised next to no gain, so its structure is the one to which the parallel start relaxed. The list leaves out further states, from −1.6 up.", "The electrons with a U may settle in several states, and this is the lowest that a search found in this cell."]}}